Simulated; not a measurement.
{"formula": "Cu2NpI6", "space_group": "C2/m", "property": "plasma frequency and Fermi velocity", "method": {"name": "r²SCAN+U+rVV10 (U = 3 eV on Cu)", "program": "The DFT code and BoltzTraP2 26.3.1", "known_error": "In our tests on 28 metals, its plasma frequencies missed the measured ones by 13% in the median and were mostly too high, most of all in the magnets Fe and FeSn, at 1.7 and 2.6 times the measured."}, "notes": ["BoltzTraP2 interpolated the bands from 481 irreducible k-points. The sums over the Fermi surface are at 300 K, without spin–orbit coupling. The plasma frequency is Drude's, unscreened. All electrons are taken to have one mean free path λ, which isn't calculated. Correlations that make electrons heavier are left out.", "In reality an actinide's 5f bands are much changed by spin–orbit coupling and by correlation, which are left out, so these figures are only a rough guide wherever those bands reach the Fermi level.", "These figures depend on the U, and this method can leave a real Mott insulator metallic.", "These are the figures of the magnetic order that is given, and can change much with that order.", "The remaining notes are on the crystal's structure and ground state.", "A partly filled 5f shell has several states in r²SCAN, and a calculation can end in one that is up to 0.1 eV per atom above the lowest, with another gap and another ranking of the magnetic orders.", "The ground state's moments on neptunium are the spins alone, without the orbital moments that spin–orbit coupling brings. The real moments on neptunium, and their order, may be quite different, or they may vanish.", "r²SCAN puts the filled 5f levels of neptunium too high and the empty ones too low, which can close a gap, and then makes its magnetic order unreliable.", "r²SCAN+U+rVV10 can choose the wrong magnetic order, or give one to a crystal that really has none."], "caution": "The crystal's structure or ground state is in some doubt; see the notes after the results.", "values": {"plasma_frequency_eV": 1.0, "rms_fermi_velocity_1e5_m_per_s": 1.63, "resistivity_times_mean_free_path_1e-16_ohm_m2": 96.4, "lowest_plasma_frequency_eV": 0.31, "highest_plasma_frequency_eV": 1.27, "resistivity_times_mean_free_path_along_best_axis_1e-16_ohm_m2": 65.5, "resistivity_times_mean_free_path_along_worst_axis_1e-16_ohm_m2": 583, "spin_polarisation_of_current_percent": 87}, "structure": {"cell": {"a": 16.005, "b": 4.246, "c": 10.115, "beta": 101.42}, "sites": [["Cu", "4i", 0.2192, 0, 0.4114], ["Np", "2a", 0, 0, 0], ["I", "4i", 0.0543, 0, 0.3], ["I", "4i", 0.2075, 0, 0.6644], ["I", "4i", 0.3655, 0, 0.0249]], "relaxed_in": "r²SCAN+U+rVV10 (U = 3 eV on Cu)", "starting_structure": "a calculated one from the Alexandria database"}, "ground_state": {"method": "r²SCAN+U+rVV10", "program": "dft", "energy_above_hull_meV_per_atom": 65, "magnetic_order": "ferromagnetic", "kind_of_order_is_decided_in_this_method": false}, "notes_on_the_results": {"notes": ["The plasma frequency is 1.27 eV along b, 1.14 at 26° from the normal to the ab plane and 0.31 at 3° from [10−1], with a root mean square of 1.00.", "The resistivity times λ is 65.5 × 10⁻¹⁶ Ω m² at 27° from [101], 70.7 along b and 583 along [10−1], with a harmonic mean of 96.4.", "The mean plasma frequency is 0.97 eV for the majority spin and 0.26 eV for the minority spin, which add in squares. In these sums the two spins have 0.47 and 0.07 states per eV and atom, with root-mean-square velocities of 1.68 and 1.19 × 10⁵ m/s. With one relaxation time, the current's spin polarisation is 87%, in favour of the majority spin.", "The remaining notes are on the crystal's structure and ground state.", "The magnetic order is undecided, since the lowest states are too close to rank with confidence.", "The crystal comes out as a metal with its U, which suits insulators: a U favours moments, and an order of charges or orbitals that would open a gap can be missed."]}, "run_times": {"this_property": ["r²SCAN+U+rVV10 single point with band energies, 5 runs (9 atoms, 288 k-points, spin-polarised): from 3.5 min (bands at 214 k-points) to 12 min (bands at 481 k-points) on 16 vCPUs (Intel Xeon), summing to 33 min.", "BoltzTraP2, band interpolation and Boltzmann transport, 3 runs (9 atoms): from 4 s (11 bands, 69 irreducible k-points) to 6 s (12 bands, 481 irreducible k-points) on 4 vCPUs (AMD EPYC), summing to 14 s.", "Together these used 8.7 vCPU-hours."]}}